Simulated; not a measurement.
{"subject": "Segregation of N as an interstitial to the (101) twin boundary of NiSi (MnP type)", "series": ["Guests as interstitials at the (101) twin boundary of NiSi (MnP type), in which the guest changes", "N as an interstitial at the grain boundaries of NiSi (MnP type), in which the boundary changes"], "method": "Plane-wave PAW r²SCAN, at a cutoff of 510 eV, with no spin–orbit coupling, zero-point energy or entropy. The periodic cell has 224 sites and one guest for every 1.01 nm² of the boundary, 10.1 Å from its images. Its size is fixed, and its second boundary, whose atoms are held, is 13.3 Å away. The learned potential PET-MAD proposed forms at the boundary from 66 starts. r²SCAN relaxed 8 of those forms, mostly the likeliest to be lowest. The perfect crystal, in a cell of 96 sites, was searched likewise. One of the forms at the boundary came instead from our search for this guest's hops. The potential also started the guest on the host's sites, with that atom pushed into a hole or onto the face, and in further holes. Forms that DFT found lower from those are included. Throughout, the perfect crystal included, the guest is an added atom. It may prefer another sort of site, which isn't compared here. The boundary has more symmetry than the whole cell, so some of the forms that were relaxed may be near copies. Only the lowest of any that match is listed. A guest beside a vacancy wasn't tried, and a large one may lie lower there. Relaxations ran to 0.015 eV/Å, looser than the program's default, on 4 k-points with a Gaussian smearing of 0.25 eV. Each energy is a single point on 21 k-points, at a smearing of 0.15 eV, with a search for lower electronic states, extrapolated to no smearing. In those the program solves a few k-points and interpolates to the rest, which isn't its default, and the search's trials take a coarser mesh. The other cells' meshes are about as dense. The other methods are such single points on r²SCAN's lowest structures, scaled to their own volume of NiSi: PBEsol (480 eV, lengths × 0.9978) and RPBE (480 eV, lengths × 1.0162). Neighbours are an element's atoms up to 1.25 times as far as its nearest. A segregation energy is a form's energy less that of the guest's lowest form in the perfect crystal, so a negative one means that the boundary binds it. Whether the guest would dissolve or precipitate isn't tested.", "known_errors": "In our tests on 6 cases in conducting compounds, twice the area moved the lowest segregation energy by 0.03 eV on average (3% of the mean size, and at most 0.05 eV), and the change in the work of separation by 0.02 eV on average (2% of the mean size, and at most 0.03 eV). Harder searches on other potentials found a form over 0.05 eV lower, in the bulk or at the boundary, in 1 of 20 random cases, and on the faces in 1 of 20. The wider cells were of NiAl, RuAl and TiN, the searches were in those, ZrN and TaN, and neither had a silicide or an antisite. An added guest in a conducting compound has many forms. ", "lab_check": "Too few measurements could be compared to pass or fail our segregation energies in conducting compounds. Against the only one, a loosely measured free energy in NiAl, r²SCAN bound the guest too strongly, by 438% of the measured size.", "clean_boundary": {"method": "r²SCAN", "crystal": "MnP type", "disorientation_deg": 85.01, "energy_J_m2": 0.573, "excess_volume_A": 0.15, "work_of_separation_J_m2": 3.5, "roomiest_hole_radius_A": 2.06, "roomiest_hole_radius_in_the_bulk_A": 1.93, "repeat_in_coincidence_cells": 2, "found_by": "A search of 978 trials on interatomic potentials, ranked by the learned PET-MAD, varied the grains' slide, the boundary's number of atoms and its repeat, at the crystal's composition. r²SCAN relaxed the lowest candidates, and this is the lowest of those that ended soundly, or the simplest that ties with it."}, "in_the_perfect_crystal": [{"form": "interstitial", "r²SCAN": {"nearest_site_of_the_clean_cell_A": 1.48, "guest_to_neighbours_A": {"Si": [1.71, 1.82], "Ni": [1.93, 1.99, 1.99]}, "guest_Voronoi_volume_A3": 8.4, "largest_move_of_the_host_A": 0.29, "guest_Bader_charge_e": -2.02}}, {"form": "near a site of Ni, whose atom it has pushed into a hole", "r²SCAN": {"site_without_the_guest": {"neighbours": "6 Si at a mean 2.34 Å and 4 Ni at a mean 2.67 Å", "Voronoi_volume_A3": 11.5}, "guest_to_the_pushed_atom_A": 2.91, "guest_off_that_site_A": 1.06, "guest_to_neighbours_A": {"Si": [1.8, 1.82, 1.82], "Ni": [1.91]}, "guest_Voronoi_volume_A3": 9.9, "largest_move_of_the_host_but_for_the_pushed_atom_A": 0.49, "guest_Bader_charge_e": -2.26, "above_the_lowest_eV": 0.19}}], "at_the_boundary": [{"form": "near a site of Ni, whose atom it has pushed into a hole, 1.7 Å from the plane", "r²SCAN": {"site_without_the_guest": {"neighbours": "6 Si at a mean 2.33 Å and 3 Ni at a mean 2.73 Å", "Voronoi_volume_A3": 11.8}, "guest_to_the_pushed_atom_A": 3.04, "guest_off_that_site_A": 0.96, "guest_to_neighbours_A": {"Si": [1.81, 1.81, 1.89, 1.97]}, "guest_Voronoi_volume_A3": 10.7, "largest_move_of_the_host_but_for_the_pushed_atom_A": 1.46, "guest_Bader_charge_e": -2.43, "segregation_energy_eV": -1.63}}, {"form": "interstitial, 2.2 Å from the plane", "r²SCAN": {"nearest_site_of_the_clean_cell_A": 1.21, "guest_to_neighbours_A": {"Si": [1.77, 1.77, 1.79], "Ni": [1.94]}, "guest_Voronoi_volume_A3": 9.3, "largest_move_of_the_host_A": 0.85, "guest_Bader_charge_e": -2.31, "segregation_energy_eV": -1.1}}, {"form": "near a site of Ni, whose atom it has pushed into a hole, 0.8 Å from the plane", "r²SCAN": {"site_without_the_guest": {"neighbours": "5 Si at a mean 2.34 Å and 5 Ni at a mean 2.67 Å", "Voronoi_volume_A3": 12.2}, "guest_to_the_pushed_atom_A": 2.09, "guest_off_that_site_A": 1.07, "guest_to_neighbours_A": {"Si": [1.77, 1.86, 2.06], "Ni": [1.97, 2.09]}, "guest_Voronoi_volume_A3": 9.8, "largest_move_of_the_host_but_for_the_pushed_atom_A": 0.74, "guest_Bader_charge_e": -2.05, "segregation_energy_eV": -1.02}}, {"form": "interstitial, 0.9 Å from the plane", "r²SCAN": {"nearest_site_of_the_clean_cell_A": 1.49, "guest_to_neighbours_A": {"Si": [1.79, 1.84, 1.84], "Ni": [1.93]}, "guest_Voronoi_volume_A3": 9.4, "largest_move_of_the_host_A": 0.46, "guest_Bader_charge_e": -2.19, "segregation_energy_eV": -0.79}}, {"form": "interstitial, 0.3 Å from the plane", "r²SCAN": {"nearest_site_of_the_clean_cell_A": 1.7, "guest_to_neighbours_A": {"Si": [1.8, 1.82], "Ni": [1.89, 2.13, 2.13]}, "guest_Voronoi_volume_A3": 9.3, "largest_move_of_the_host_A": 0.36, "guest_Bader_charge_e": -1.87, "segregation_energy_eV": -0.67}}], "lowest_form": {"segregation_energy_eV": {"r²SCAN": -1.63, "PBEsol": -1.54, "RPBE": -1.48}, "agreement": "The methods agree on the sign. In r²SCAN, PBEsol and RPBE the boundary binds the guest. They span 0.15 eV, or 9% of the largest."}, "cohesion": {"method": "The cell is parted at the weakest cut that was found for the clean boundary (others may be as weak) by 13 Å of vacuum, with a dipole correction, and relaxed. The change in the work of separation is the guest's energy on the faces less that in its lowest form at the boundary (Rice and Wang's measure), so a positive one strengthens it and a negative one embrittles it. This is ideal brittle parting, with no plasticity, and it matters only as far as the guest gathers there. r²SCAN relaxed 4 of the potential's forms on the faces.", "lab_check": "Too few measurements could be compared to pass or fail our changes to cohesion in conducting compounds. r²SCAN had the right sign for 0 of 2 guests that mechanical tests find to strengthen NiAl's boundaries, or for 2 of 2 with the guest left where the cut finds it. No other compound was checked.", "doubts": ["Some of these results are doubtful; see the notes after them."], "with_the_guest_in_its_lowest_form_on_or_just_under_either_face": {"form": "added, 0.2 Å beneath the outermost plane of a face that ends in Ni and Si, on a site of Ni, whose atom it has pushed out", "r²SCAN": {"site_without_the_guest": {"neighbours": "5 Si at a mean 2.30 Å and 1 Ni at a mean 2.57 Å"}, "guest_to_the_pushed_atom_A": 1.99, "guest_off_that_site_A": 0.5, "guest_to_neighbours_A": {"Si": [1.85, 1.88, 1.88], "Ni": [1.99]}, "largest_move_of_the_host_but_for_the_pushed_atom_A": 0.92, "guest_Bader_charge_e": -2.18, "change_in_work_function_eV": 0.11, "segregation_energy_eV": -2.5}, "change_in_work_of_separation_eV_per_guest": {"r²SCAN": -0.87, "PBEsol": -0.82, "RPBE": -0.76}, "at_this_coverage": {"r²SCAN": {"J_m2": -0.14, "percent_of_the_clean_work": -3.9}}, "agreement": "The methods agree on the sign. In r²SCAN, PBEsol and RPBE it lowers the work of separation of the boundary. They span 0.11 eV, or 13% of the largest."}, "with_the_guest_left_where_that_cut_finds_it": "the same form", "notes_on_the_results": {"doubts": ["So its faces are metastable, and the value of a guest that disturbs them is unsure by up to about 1.3 eV."]}}, "structure": {"about": "The lowest form at the boundary, relaxed in r²SCAN, in Å, from the guest outwards. The boundary is normal to z.", "cell": [[6.689, 7.559, 0.0], [-6.689, 7.559, 0.0], [0.0, 0.0, 26.658]], "atoms": "N 0.00 0.00 0.00; Si -1.65 -0.75 -0.03; Si 1.65 -0.75 -0.03; Si 0.00 1.21 1.46; Si 0.00 0.06 -1.97; Ni 0.00 3.04 0.12; Si -1.85 2.48 -0.89; Si 1.85 2.48 -0.89; Ni -1.56 -1.63 -2.31; Ni 1.57 -1.64 -2.31; Ni -1.98 -1.56 2.06; Ni 1.98 -1.56 2.06; Ni 0.00 2.24 -2.40; Ni -1.52 -3.02 -0.02; Ni 1.52 -3.02 -0.01; Ni -2.08 2.31 1.41; Ni 2.08 2.32 1.41; Ni -3.32 0.89 -0.23; Ni 3.32 0.89 -0.23; Si 0.00 -3.28 -1.64; Ni -1.43 0.80 3.32; Ni 1.43 0.80 3.32; Si -3.27 0.40 1.98; Si 3.27 0.40 1.98; Si -3.29 -0.13 -2.21; Si 3.30 -0.13 -2.21; Si 0.00 -3.82 1.54; Ni -1.64 0.57 -3.74; Ni 1.65 0.57 -3.74; Ni 0.00 -2.87 3.56; Ni -3.38 2.16 -2.49; Ni 3.38 2.16 -2.49; Si -1.65 -1.36 4.25; Si 1.66 -1.36 4.24; Si 0.00 4.50 -1.62; Si -3.25 -3.17 -1.57; Si 3.25 -3.16 -1.57; Si -3.30 -3.32 1.43; Si 3.30 -3.32 1.43; Si -1.61 3.11 3.56; Si 1.62 3.11 3.56; Ni 0.00 -3.18 -3.87; Si 0.00 4.81 1.46; Ni -1.75 4.71 -0.07; Ni 1.75 4.71 -0.07; Si -5.00 -0.61 -0.16; Si 5.00 -0.60 -0.16; Si 0.00 0.51 5.03; Si -1.64 -1.63 -4.60; Si 1.64 -1.64 -4.60; Si -1.68 2.84 -3.98; Si 1.68 2.83 -3.99; Si 0.00 0.27 -5.34; Ni -4.85 -1.42 2.05; Ni 4.85 -1.42 2.05; Si -1.68 -5.16 -0.90; Si 1.68 -5.16 -0.90; Ni -3.38 -2.89 3.63; Ni 3.38 -2.89 3.63; Ni -4.97 -1.68 -2.38; Ni 4.97 -1.67 -2.38; Ni -1.89 -5.27 1.35; Ni 1.89 -5.27 1.35; Ni 0.00 4.39 -3.86; Si -3.26 0.57 4.89; Si 3.26 0.57 4.89; Si -1.69 -4.45 3.53; Si 1.69 -4.45 3.53; Ni 3.29 -3.16 -3.84; Ni -3.29 -3.16 -3.84; Ni 0.00 4.73 3.63; Ni 0.01 -5.46 -2.47; Ni 0.01 -1.69 5.85; Ni -5.04 0.80 3.43; Ni 5.05 0.80 3.43; Si 3.32 0.27 -5.33; Si -3.32 0.27 -5.33; Ni -5.01 0.51 -3.78; Ni 5.01 0.52 -3.78; Ni -1.66 2.06 5.76; Ni 1.67 2.06 5.76; Si -1.65 -4.78 -4.02; Si 1.65 -4.79 -4.03; Ni 0.00 -1.94 -6.19; Ni -1.67 1.78 -6.09; Ni 1.68 1.78 -6.13; Ni 0.00 -6.61 -0.17; Si 0.00 3.63 5.62; Si -4.99 -1.33 4.32; Si 4.99 -1.33 4.32; Si 0.00 -3.96 5.56; Si 0.01 3.35 -5.96; Ni -3.31 -1.63 5.84; Ni 3.31 -1.63 5.84; Si -4.99 -1.68 -4.64; Si 5.00 -1.67 -4.63; Ni -3.30 -1.94 -6.18; Ni 0.00 0.57 7.25; Ni 3.32 -1.94 -6.18; Si 0.00 -4.22 -5.97; Si -3.32 3.63 5.59; Si 3.33 3.63 5.60; Si 0.00 -7.34 1.92; Si -3.35 3.35 -5.95; Si 3.36 3.35 -5.95; Ni 0.01 0.27 -7.61; Si -1.66 -1.02 7.39; Si 1.66 -1.03 7.41; Si 0.00 7.40 -2.18; Ni -3.32 0.57 7.21; Ni 3.32 0.57 7.21; Si 1.67 -1.30 -7.76; Ni -1.67 -3.29 7.16; Ni 1.67 -3.29 7.16; Ni 5.02 1.75 -6.10; Si -1.66 -1.30 -7.82; Ni -1.70 -5.50 5.73; Ni -5.01 1.75 -6.15; Ni 1.71 -5.50 5.73; Ni 3.33 0.26 -7.61; Ni -3.34 0.26 -7.61; Ni 0.00 5.91 5.85; Ni 0.00 5.61 -6.18; Si -1.67 2.09 8.02; Si 1.68 2.08 8.02; Ni -1.67 -3.56 -7.51; Ni 1.67 -3.59 -7.51; Ni -1.68 4.30 7.18; Ni 1.68 4.29 7.19; Si 0.00 -7.00 4.98; Ni 1.68 3.97 -7.50; Ni -1.68 4.01 -7.50; Si -1.67 1.80 -8.32; Si 1.68 1.76 -8.44; Si 5.00 -1.00 7.37; Si -5.00 -1.00 7.39; Si 0.01 -7.31 -5.35; Si -5.01 -1.30 -7.75; Si 5.01 -1.30 -7.80; Si 0.00 -0.45 9.36; Si 0.01 -3.56 8.73; Si 0.00 4.02 8.74; Ni 0.00 1.81 9.58; Si 0.01 3.70 -9.05; Si -1.68 -5.49 7.99; Si 0.00 -0.79 -9.81; Si 1.68 -5.49 8.00; Si 0.01 -3.87 -9.05; Ni -1.66 -2.04 9.49; Si 5.02 1.79 -8.33; Ni 1.67 -2.04 9.54; Si -3.33 -0.45 9.34; Si 3.34 -0.45 9.34; Si -5.01 1.76 -8.45; Si -3.34 -3.55 8.74; Si 3.34 -3.55 8.74; Ni -0.12 1.53 -9.93; Ni 0.00 -6.99 7.23; Ni 1.68 -2.35 -9.73; Ni -1.67 -2.40 -9.86; Ni -3.34 1.81 9.58; Ni 3.36 1.81 9.58; Si 3.34 3.69 -9.05; Si -3.35 3.69 -9.05; Si -3.34 -0.79 -9.81; Si 3.35 -0.79 -9.81; Ni 0.01 -7.30 -7.61; Ni -3.21 1.53 -9.93; Ni 3.48 1.53 -9.93; Ni 1.67 0.18 10.89; Ni -1.67 0.21 10.90; Ni -1.67 5.53 9.49; Ni 1.68 5.53 9.53; Ni 1.68 5.20 -9.73; Ni 0.00 -5.75 9.57; Ni -1.67 5.16 -9.86; Si 1.68 2.47 11.14; Ni 0.01 -3.53 11.00; Si -1.67 2.47 11.20; Si 1.68 1.85 -11.33; Ni -0.12 -6.03 -9.93; Ni 0.01 4.03 11.00; Si 0.01 7.10 9.34; Si -1.67 2.52 -11.43; Ni 0.27 3.77 -11.29; Ni 0.27 -3.79 -11.29; Si 0.00 6.77 -9.81; Ni 0.27 -0.01 -11.98; Ni -5.01 0.17 10.89; Ni 5.02 0.21 10.89; Si -1.67 -1.99 11.71; Si -1.67 -1.26 -11.84; Ni 3.34 -3.53 11.00; Ni -3.34 -3.53 11.00; Si 1.67 -2.03 11.84; Si 1.68 -1.93 -11.93; Ni 3.08 3.77 -11.29; Ni 3.08 -3.79 -11.29; Si 1.67 -5.10 11.14; Ni 3.08 -0.01 -11.98; Si -1.67 -5.10 11.20; Si 0.01 -0.09 12.44; Ni -3.61 -0.01 -11.98; Si -5.01 1.85 -11.33; Si -1.67 -5.04 -11.43; Si 3.34 -0.09 12.44; Si -3.35 -0.09 12.44; Si 5.02 -1.26 -11.84; Si -1.67 5.57 11.71; Si 1.68 5.53 11.83; Ni 1.68 1.42 13.12; Si 1.68 5.63 -11.93; Ni -1.67 1.38 13.25; Ni -0.12 -2.25 13.32; Si 0.00 2.99 13.20; Ni -6.42 -0.01 -11.98; Ni -3.21 -2.25 13.32; Si -3.34 2.99 13.20; Si 3.35 2.99 13.20; Ni 3.48 -2.25 13.32; Si 0.00 -4.57 13.20; Ni -5.01 1.42 13.12; Ni 5.02 1.38 13.25; Ni -0.12 5.30 13.32; Si 0.01 7.47 12.44"}, "run_times": ["relaxations with the learned potential PET-MAD, which propose the guest's sites, 4 runs (96 to 224 atoms): 246 to 556 s each on 16 vCPUs (AMD EPYC, Intel Xeon).", "r²SCAN relaxation, 10 runs (96 to 97 atoms): 122 to 293 s each on 8 vCPUs (AMD EPYC).", "r²SCAN single point, with a search for lower electronic states, in the DFT code, 3 runs (96 to 97 atoms): 466 to 654 s each on 8 vCPUs (AMD EPYC).", "PBEsol stresses of the perfect crystal, for its lattice, in the DFT code (8 atoms): 54 s on 16 vCPUs (AMD EPYC).", "PBEsol single point, with a search for lower electronic states, in the DFT code, 2 runs (96 to 97 atoms): 303 to 304 s each on 8 vCPUs (AMD EPYC).", "RPBE stresses of the perfect crystal, for its lattice, in the DFT code (8 atoms): 49 s on 16 vCPUs (AMD EPYC).", "RPBE single point, with a search for lower electronic states, in the DFT code, 2 runs (96 to 97 atoms): 293 to 336 s each on 8 vCPUs (AMD EPYC).", "r²SCAN relaxation, 14 runs (224 to 225 atoms): 227 to 778 s each on 16 vCPUs (AMD EPYC).", "r²SCAN single point, with a search for lower electronic states, in the DFT code, 6 runs (224 to 225 atoms): 829 to 1,075 s each on 32 vCPUs (AMD EPYC).", "r²SCAN relaxation, 17 runs (224 to 225 atoms): 13 to 30 s each on one H100.", "r²SCAN single point, with a search for lower electronic states, in the DFT code, 2 runs (225 atoms): 67 to 115 s each on one H100.", "PBEsol single point, with a search for lower electronic states, in the DFT code, 2 runs (225 atoms): 33 to 58 s each on one H100.", "PBEsol single point, with a search for lower electronic states, in the DFT code, 2 runs (224 atoms): 28 to 54 s each on one H200.", "RPBE single point, with a search for lower electronic states, in the DFT code, 2 runs (225 atoms): 39 to 55 s each on one H100.", "RPBE single point, with a search for lower electronic states, in the DFT code, 2 runs (224 atoms): 31 to 64 s each on one H200.", "r²SCAN relaxation, 3 runs (224 atoms): 19 to 49 s each on one H200.", "r²SCAN single point, with a search for lower electronic states, in the DFT code (224 atoms): 93 s on one H200."]}